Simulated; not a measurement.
{"formula": "LaY2Ni6", "space_group": "P6/mmm", "property": "orbital make-up of the electronic states", "method": {"name": "r²SCAN, with Löwdin's projections of the states", "program": "our DFT code", "known_error": "In our tests on 61 crystals, our DFT code and VASP agreed within 0.05 eV on a centre and 1 point on a share nine times in ten, but another choice of orbitals often changes a share by 10 to 60% of itself, and typically moves a centre by 0.1 eV, or by 0.3 for an early metal's d and 0.7 for a metal's p."}, "notes": ["Our DFT code projects the states on free atoms' orbitals, made orthogonal by Löwdin's method, and our own script averages over energy, so counts and shares are approximate.", "A shell's centre is the mean energy of the middle 80% of its filled states, over all its element's atoms, and its marks are the means around their 10% and 90% points. Its count includes its share of the bonds, so a formally empty shell has one too.", "Energies are from the Fermi level, and states are counted down to −12 eV, or −17 for La 5d and Y 4d. A shell may have gaps between its marks, so its centre is a mean and needn't be a level. Weight in a distant band can pull a mark far out, and the centre too.", "Densities of states are of both spins, and are converged to about 5%, except beside narrow peaks and in dips. Those at the Fermi level are averaged over about 0.1 eV, so beside a steep edge they take in its tail.", "The rest of the states lies in shells that aren't named, such as most elements' outer s, or in no orbital, as between the atoms. Most metals' empty p shells aren't projected on, so their neighbours' counts and shares take in part of that weight.", "The d shells of La and Y are wide enough to take in part of the neighbours' states, so their weight in the filled states and at the Fermi level can be too high.", "The f shell of La is empty in the free atom, so its count is mixed in from other states, and its weight in the filled states and at the Fermi level depends much on the projection."], "caution": "The crystal's structure or ground state is in some doubt; see the notes after the results.", "structure": {"cell": {"a": 6.889, "c": 3.884}, "sites": [["La", "1a", 0, 0, 0], ["Y", "2c", "1/3", "2/3", 0], ["Ni", "6k", 0.3359, 0, 0.5]], "relaxed_in": "r²SCAN", "starting_structure": "a calculated one from the Alexandria database"}, "values": {"filled_shells": {"La 5d": {"electrons_per_atom": 2.4, "centre_eV": -2.63, "lower_mark_eV": -4.5, "upper_mark_eV": -0.9}, "La 4f": {"electrons_per_atom": 0.2, "centre_eV": -1.86, "lower_mark_eV": -3.2, "upper_mark_eV": -0.6}, "Y 4d": {"electrons_per_atom": 2.1, "centre_eV": -2.5, "lower_mark_eV": -4.3, "upper_mark_eV": -0.8}, "Ni 3d": {"electrons_per_atom": 8.9, "centre_eV": -2.07, "lower_mark_eV": -3.3, "upper_mark_eV": -0.8}}, "states_at_the_fermi_level_per_eV_per_atom": 0.4, "mean_states_per_eV_per_atom_in_ranges_from_the_fermi_level": {"−1.5 to 0 eV": 1.38, "−0.3 to 0 eV": 0.48, "0 to 0.3 eV": 0.77, "0 to 1.5 eV": 0.78}, "shares_at_the_fermi_level_percent": {"Ni 3d": 43, "Y 4d": 22, "La 5d": 11, "La 4f": 1, "the rest": 23}, "states_at_the_fermi_level_per_eV_per_atom_of_its_element": {"La 5d": 0.39, "La 4f": 0.03, "Y 4d": 0.39, "Ni 3d": 0.26}}, "ground_state": {"method": "r²SCAN", "program": "our DFT code", "energy_above_hull_meV_per_atom": 35, "magnetic_order": "antiferromagnetic"}, "notes_on_the_results": {"notes": ["Within 1.5 eV of the Fermi level the density of states, per eV and atom and averaged over about 0.1 eV, is highest (2.48) at −1.20 eV. Within 1.5 eV of the Fermi level it is lowest (0.40) at the Fermi level.", "The remaining notes are on the crystal's structure and ground state.", "DFT often gives a metal weak moments that the real one lacks, so this one's may not be real."]}, "run_times": {"this_property": ["Our DFT code, r²SCAN single point with density of states (18 atoms, 180 k-points, 1,089-point k-mesh for the density of states, spin-polarised): 46 s on 16 vCPUs (AMD EPYC)."]}}